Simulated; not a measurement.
{"formula": "Eu3S4", "space_group": "I-43d", "property": "orbital make-up of the electronic states", "method": {"name": "r²SCAN, with Löwdin's projections of the states", "program": "our DFT code", "known_error": "In our tests on 61 crystals, our DFT code and VASP agreed within 0.05 eV on a centre and 1 point on a share nine times in ten, but another choice of orbitals often changes a share by 10 to 60% of itself, and typically moves a centre by 0.1 eV, or by 0.3 for an early metal's d and 0.7 for a metal's p."}, "notes": ["Our DFT code projects the states on free atoms' orbitals, made orthogonal by Löwdin's method, and our own script averages over energy, so counts and shares are approximate.", "A shell's centre is the mean energy of the middle 80% of its filled states, over all its element's atoms, and its marks are the means around their 10% and 90% points. Its count includes its share of the bonds, so a formally empty shell has one too.", "Energies are from the Fermi level, and states are counted down to −12 eV, or −17 for Eu 5d and S 3p. A shell may have gaps between its marks, so its centre is a mean and needn't be a level. Weight in a distant band can pull a mark far out, and the centre too.", "Densities of states are of both spins, and are converged to about 5%, except beside narrow peaks and in dips. Those at the Fermi level are averaged over about 0.1 eV, so beside a steep edge they take in its tail.", "The rest of the states lies in shells that aren't named, such as most elements' outer s, or in no orbital, as between the atoms. Most metals' empty p shells aren't projected on, so their neighbours' counts and shares take in part of that weight.", "The d shell of Eu is wide enough to take in part of the neighbours' states, so its weight in the filled states and at the Fermi level can be too high.", "These states are calculated without spin–orbit coupling, which would split Eu 4f.", "The remaining notes are on the crystal's structure and ground state.", "r²SCAN can make the volume of a compound of divalent Eu 5% too small.", "r²SCAN can choose the wrong magnetic order in a metal."], "caution": "The crystal's structure or ground state is in some doubt; see the notes after the results.", "values": {"filled_shells": {"Eu 5d": {"electrons_per_atom": 1.6, "centre_eV": null, "lower_mark_eV": null, "upper_mark_eV": -1.1}, "Eu 4f": {"electrons_per_atom": 6.6, "centre_eV": -0.52, "lower_mark_eV": -0.9, "upper_mark_eV": -0.1}, "S 3p": {"electrons_per_atom": 4.6, "centre_eV": -2.23, "lower_mark_eV": -3.6, "upper_mark_eV": -0.9}}, "states_at_the_fermi_level_per_eV_per_atom": 1.49, "mean_states_per_eV_per_atom_in_ranges_from_the_fermi_level": {"−1.5 to 0 eV": 2.47, "−0.3 to 0 eV": 1.9, "0 to 0.3 eV": 0.9, "0 to 1.5 eV": 0.19}, "shares_at_the_fermi_level_percent": {"Eu 4f": 81, "S 3p": 14, "Eu 5d": 3, "the rest": 1}, "states_at_the_fermi_level_per_eV_per_atom_of_its_element": {"Eu 5d": 0.12, "Eu 4f": 2.84, "S 3p": 0.35}}, "structure": {"cell": {"a": 8.576}, "sites": [["Eu", "12a", 0.375, 0, 0.25], ["S", "16c", 0.0724, 0.0724, 0.0724]], "relaxed_in": "r²SCAN", "starting_structure": "a measured one from the Crystallography Open Database"}, "ground_state": {"method": "r²SCAN", "program": "our DFT code", "energy_above_hull_meV_per_atom": 0, "magnetic_order": "ferromagnetic"}, "notes_on_the_results": {"notes": ["Part of Eu 5d lies far down, among the s bands, which pull its lower mark down to −11.9 eV, and can pull its centre too, which comes out at −4.02 eV, so neither is given as a value.", "Within 1.5 eV of the Fermi level the density of states, per eV and atom and averaged over about 0.1 eV, is highest (6.02) at −0.50 eV. It stays above half of that from −0.78 to −0.38 eV. Within 1.5 eV of the Fermi level it is lowest (0.000) at +1.35 eV.", "The remaining notes are on the crystal's structure and ground state.", "Learned potentials relaxed some other structures of this formula and put them higher, and DFT didn't calculate them, so one may still be lower.", "r²SCAN puts europium's filled 4f states too high, which often closes a gap, and then makes its magnetic order unreliable. In that functional the crystal's electrons nearly fill whole bands, so the real one may well be a semiconductor."]}, "run_times": {"this_property": ["Our DFT code, r²SCAN single point with density of states (14 atoms, 6×6×6 k-mesh, 11×11×11 k-mesh for the density of states, spin-polarised): 72 s on 16 vCPUs (AMD EPYC)."]}}